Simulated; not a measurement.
{"property": "core-level binding energies and their shifts (XPS)", "surface": "amorphous SiO₂ with 4.1 OH per nm²", "species": "SiPh(OMe)3 (trimethoxy(phenyl)silane), adsorbed whole. No atom of it is within bonding distance of the surface. It accepts 2 hydrogen bonds.", "structure_from": "r²SCAN+rVV10 in our DFT code relaxed it, after a search with a learned potential. It's the lowest structure found in which the adsorbate stays whole, and its reactions, which may lead lower, weren't searched for. In that functional it lies at -1.46 eV from the clean slab and the free adsorbate.", "series": ["Core levels after adsorption of SiPh(OMe)3 on hydroxylated amorphous oxides, changing the oxide", "Core levels after adsorption of SiPh(OMe)3 on the metals, nitrides and oxides that meet in selective deposition, changing the surface", "Core levels after adsorption of SiPh(OMe)3 on amorphous SiO₂, changing how the surface is ended"], "slab": "The slab was cut from a glass that the learned potential PET-MAD-S 1.6 quenched from the melt, and that r²SCAN+rVV10 relaxed to zero stress. Its lower part is held, and the cut bonds there are capped with H or OH. That potential chose which silanols to condense, and annealed the top, and r²SCAN+rVV10 then chose among several forms. Here its cell has 63 O, 30 Si, 26 H and 9 C in all, on 1.45 nm², which makes 0.69 of the added species per nm². This is one patch of 1.5 nm² of one glass, whose sites differ from each other and from other patches'. It has strained small rings, and hollows about 5 Å deep. The clean face is metastable, as a rearranged form of a slab of 101 atoms lies about 1.6 eV lower in r²SCAN+rVV10.", "definition": "A binding energy is the energy that takes one electron out of that atom's core shell, with the other electrons relaxed and the nuclei held, as in the main line of an X-ray photoelectron spectrum (XPS). It counts from the clean face's vacuum level, with the substrate's own lines held where they are on the clean face, as spectra are aligned in practice. A measured spectrum counts from the sample's Fermi level, and so lies several eV lower, so it's the distances between the lines here, the substrate's included, that compare with one. A shift is this line less the other, so that a positive one is a higher binding energy. Its initial-state part is the change in the depth of the shell's Kohn–Sham level without a hole, and its final-state part is the rest, which is negative where the hole is better screened. Satellites, multiplets and vibrations are left out.", "method": "Plane-wave PAW DFT in VASP 6.6.1, in r²SCAN, HSE06 and PBEsol, all on that one structure, with a cutoff of 450 eV, real-space projectors, Gaussian smearing of 0.05 eV, the Γ point, and the Coulomb kernel cut off across the vacuum. The PAW files are O, Si_GW, H and C. Each energy is the difference of two self-consistent total energies, with and without the hole (ΔSCF). The hole is spherical and has no spin, and the rest of the core is frozen. The runs have no spin. The electron leaves the slab. Our own classical correction turns the thin slab, with a hole in every cell, into a thick solid with one hole. It treats the hole as a charge in a layered dielectric (after Komsa and Pasquarello, Phys. Rev. Lett. 110, 095505, 2013), whose permittivity is the slab's own answer to a field in r²SCAN. With a hole the bands' fillings are held, with few or no empty bands, so VASP's warnings of too few bands and of their order are expected. The energy is minimised until a step gains under 3 meV, or for at most 16 steps (twice, if those still gain over 30), in PBEsol from the ground state's orbitals, and then in each other functional from the last one's. That aims at the state which grows out of the ground state, though where the hole pulls an empty level down, electrons can drift into it. Charges are Bader's, from critic2, and count the hole's own. They're only a rough guide to a shift, since a hole makes its atom's basin swell, and the border between two atoms of one element moves easily. So a species' gain of Bader electrons overstates what the hole draws from the slab, most of all where its atom is bonded to the surface. A bond here is a distance within about 0.4 Å of the sum of two covalent radii.", "scale": "The calculation gives only differences, so each functional is made to match one measured line of each element, which no shift depends on: Si 2p3/2 at 107.1 eV in SiH4 gas (our estimate from the 107.3 eV that Ozaki et al., 2016 give for Si 2p, which we take for the doublet's centre); O 1s at 539.9 eV in H2O gas (as given by Ozaki et al., 2016); C 1s at 290.84 eV in CH4 gas (as given by Wang and Chong, 2025).", "known_errors": "Our lab check was on OH, water and small molecules on oxides, half of them on TiO₂. r²SCAN missed 14 measured shifts between two lines of one element in one sample by 0.30 eV on average, or 11% of their mean size (HSE06 by 0.31 eV and PBEsol by 0.29 eV), and by 1.1 at most, and had the right sign in 14 of the 14 of 0.2 eV or more. It missed 4 distances between lines of unlike elements by 0.34 eV on average, or 0.16% (HSE06 by 0.26 eV and PBEsol by 0.53 eV), and by 0.5 at most. That met our own marks. It had no case like this one, with such a species on this sort of substrate, so these values' errors may be larger. On the molecules by which we chose the PAW files, r²SCAN's shifts differed on average from those of all-electron PySCF, whose whole core relaxes, by 0.18 eV for Si (7%; 6 molecules; 0.11 eV in the final-state part alone), 0.03 eV for O (2%; 8 molecules; 0.05 eV in the final-state part alone) and 0.05 eV for C (1%; 10 molecules; 0.03 eV in the final-state part alone). In tests on a few insulators and semiconductors, a line moved by 0.03 eV on average and 0.16 at most with the holes twice as far apart, at the same coverage (21 holes, in PBEsol); by 0.03 eV on average and 0.10 at most with a thicker slab (9 holes, in PBEsol); by 0.01 eV on average and 0.08 at most with a finer k-mesh (15 holes, in PBEsol); by 0.03 eV on average and 0.13 at most with a cutoff of 600 eV and exact projectors (9 holes, in r²SCAN). Between our thin slabs of one compound, the distance of the substrate's own lines from each other varies by up to about 0.4 eV (0.7 in SrTiO₃). No shift of a surface species from a free molecule was checked against measurements, and such a one also has the error of the face's vacuum level. The lines are for this coverage, and include the field of the species in the other cells. In three PBEsol tests outside metals, a quarter of the coverage moved a line by 0.14 to 0.37 eV, or 14 to 27% of the species' change to the vacuum level. A line also depends on its structure: bonds 0.02 Å shorter moved one molecule's Hf 4f by 0.22 eV.", "substrate": {"about": "Its own lines are of a hole on one atom near the clean slab's middle, which is only 5 Å under its outermost atoms, moved by their initial-state shifts to the mean of that element's atoms there.", "binding_energy_eV": {"Si 2p3/2": {"r²SCAN": 108.86, "HSE06": 108.91, "PBEsol": 108.59}, "O 1s": {"r²SCAN": 538.2, "HSE06": 538.17, "PBEsol": 538.16}}, "standard_deviation_of_those_atoms'_levels_in_r²SCAN_eV": {"Si": 0.18, "O": 0.16}, "electronic_permittivity_in_the_slab's_middle_in_r²SCAN": 2.3, "change_of_the_vacuum_level_from_the_clean_face's_in_r²SCAN_eV": -0.4}, "lines": [{"line": "Si 2p3/2", "atom": "Si1", "which_is": "Si in SiPh(OMe)3 (which has no bond to the surface), bonded to 3 O and C", "atoms_like_it_with_itself": 1, "bond_lengths_ang": {"O": [1.62, 1.64, 1.65], "C": [1.83]}, "height_over_the_clean_face's_outermost_heavy_atom_ang": 1.0, "binding_energy_eV": {"r²SCAN": 107.52, "HSE06": 107.57, "PBEsol": 107.37}, "shifts": [{"from": "the substrate's own line", "eV": {"r²SCAN": -1.34, "HSE06": -1.34, "PBEsol": -1.21}, "initial-state_part_in_r²SCAN_eV": -1.17, "final-state_part_in_r²SCAN_eV": -0.17}, {"from": "free SiPh(OMe)3's Si bonded to 3 O and C", "eV": {"r²SCAN": 0.4, "HSE06": 0.4, "PBEsol": 0.36}, "initial-state_part_in_r²SCAN_eV": 1.03, "final-state_part_in_r²SCAN_eV": -0.63}], "in_r²SCAN": {"bader_charge_without_and_with_the_hole_e": [3.09, 2.97], "species'_gain_of_bader_electrons_with_the_hole": 0.07, "correction_for_the_hole's_images_already_included_eV": 2.44}}, {"line": "O 1s", "atom": "O2", "which_is": "O in SiPh(OMe)3 (which has no bond to the surface), bonded to C and Si", "atoms_like_it_with_itself": 1, "bond_lengths_ang": {"C": [1.43], "Si": [1.62]}, "height_over_the_clean_face's_outermost_heavy_atom_ang": 2.5, "binding_energy_eV": {"r²SCAN": 538.0, "HSE06": 537.96, "PBEsol": 538.05}, "shifts": [{"from": "the substrate's own line", "eV": {"r²SCAN": -0.21, "HSE06": -0.21, "PBEsol": -0.11}, "initial-state_part_in_r²SCAN_eV": -0.34, "final-state_part_in_r²SCAN_eV": 0.13}, {"from": "free SiPh(OMe)3's O bonded to C and Si", "eV": {"r²SCAN": 0.18, "HSE06": 0.16, "PBEsol": 0.13}, "initial-state_part_in_r²SCAN_eV": 0.79, "final-state_part_in_r²SCAN_eV": -0.61}], "in_r²SCAN": {"bader_charge_without_and_with_the_hole_e": [-1.39, -0.78], "species'_gain_of_bader_electrons_with_the_hole": 0.05, "correction_for_the_hole's_images_already_included_eV": 2.56}}, {"line": "O 1s", "atom": "O3", "which_is": "O in SiPh(OMe)3 (which has no bond to the surface), bonded to C and Si", "atoms_like_it_with_itself": 2, "bond_lengths_ang": {"C": [1.43], "Si": [1.65]}, "hydrogen_bonds": ["accepted from O, 1.71 Å from the H"], "height_over_the_clean_face's_outermost_heavy_atom_ang": 0.3, "binding_energy_eV": {"r²SCAN": 538.22, "HSE06": 538.19, "PBEsol": 538.28}, "shifts": [{"from": "the substrate's own line", "eV": {"r²SCAN": 0.02, "HSE06": 0.02, "PBEsol": 0.12}, "initial-state_part_in_r²SCAN_eV": 0.04, "final-state_part_in_r²SCAN_eV": -0.02}, {"from": "free SiPh(OMe)3's O bonded to C and Si", "eV": {"r²SCAN": 0.45, "HSE06": 0.43, "PBEsol": 0.39}, "initial-state_part_in_r²SCAN_eV": 1.22, "final-state_part_in_r²SCAN_eV": -0.77}], "in_r²SCAN": {"bader_charge_without_and_with_the_hole_e": [-1.39, -0.79], "species'_gain_of_bader_electrons_with_the_hole": 0.07, "range_of_the_like_atoms'_initial-state_shifts_from_this_one_eV": [0.0, 0.07], "correction_for_the_hole's_images_already_included_eV": 2.4}}, {"line": "C 1s", "atom": "C4", "which_is": "C in SiPh(OMe)3 (which has no bond to the surface), bonded to 2 C and Si", "atoms_like_it_with_itself": 1, "bond_lengths_ang": {"C": [1.4, 1.4], "Si": [1.83]}, "height_over_the_clean_face's_outermost_heavy_atom_ang": -0.1, "binding_energy_eV": {"r²SCAN": 289.42, "HSE06": 289.49, "PBEsol": 289.54}, "shifts": [{"from": "free SiPh(OMe)3's C bonded to 2 C and Si", "eV": {"r²SCAN": -0.18, "HSE06": -0.2, "PBEsol": -0.24}, "initial-state_part_in_r²SCAN_eV": 0.53, "final-state_part_in_r²SCAN_eV": -0.71}], "in_r²SCAN": {"bader_charge_without_and_with_the_hole_e": [-0.68, -1.52], "species'_gain_of_bader_electrons_with_the_hole": 0.06, "correction_for_the_hole's_images_already_included_eV": 2.33}}, {"line": "C 1s", "atom": "C5", "which_is": "C in SiPh(OMe)3 (which has no bond to the surface), bonded to 3 H and O", "atoms_like_it_with_itself": 3, "bond_lengths_ang": {"H": [1.09, 1.09, 1.09], "O": [1.44]}, "height_over_the_clean_face's_outermost_heavy_atom_ang": 2.1, "binding_energy_eV": {"r²SCAN": 292.2, "HSE06": 292.23, "PBEsol": 292.1}, "shifts": [{"from": "free SiPh(OMe)3's C bonded to 3 H and O", "eV": {"r²SCAN": 0.06, "HSE06": 0.08, "PBEsol": 0.02}, "initial-state_part_in_r²SCAN_eV": 0.69, "final-state_part_in_r²SCAN_eV": -0.63}], "in_r²SCAN": {"bader_charge_without_and_with_the_hole_e": [0.43, -0.59], "species'_gain_of_bader_electrons_with_the_hole": 0.05, "range_of_the_like_atoms'_initial-state_shifts_from_this_one_eV": [-0.05, 0.09], "correction_for_the_hole's_images_already_included_eV": 2.55}}, {"line": "C 1s", "atom": "C6", "which_is": "C in SiPh(OMe)3 (which has no bond to the surface), bonded to H and 2 C", "atoms_like_it_with_itself": 5, "bond_lengths_ang": {"H": [1.08], "C": [1.39, 1.39]}, "height_over_the_clean_face's_outermost_heavy_atom_ang": -1.6, "binding_energy_eV": {"r²SCAN": 289.63, "HSE06": 289.66, "PBEsol": 289.64}, "shifts": [{"from": "free SiPh(OMe)3's C bonded to H and 2 C (the mean of 5 such atoms, at 290.14 eV in r²SCAN, which lie from 290.06 to 290.19)", "eV": {"r²SCAN": -0.51, "HSE06": -0.54, "PBEsol": -0.58}, "initial-state_part_in_r²SCAN_eV": 0.28, "final-state_part_in_r²SCAN_eV": -0.79}], "in_r²SCAN": {"bader_charge_without_and_with_the_hole_e": [0.18, -1.21], "species'_gain_of_bader_electrons_with_the_hole": 0.06, "range_of_the_like_atoms'_initial-state_shifts_from_this_one_eV": [-0.03, 0.21], "correction_for_the_hole's_images_already_included_eV": 2.27}}], "agreement_of_the_functionals": {"shifts_whose_sign_they_agree_on": 7, "shifts_whose_sign_they_disagree_on": 0, "other_shifts_within_0.1_eV_of_zero_in_one_or_more": 2, "their_mean_span": "0.07 eV, or 20% of the shifts' mean size"}, "clean_face's_top_atoms'_binding_energies_in_r²SCAN_eV": ["O bonded to H and Si, 0.0 Å deep: 537.80", "O bonded to H and Si, 0.4 Å deep: 538.92", "Si bonded to 4 O, 1.7 Å deep: 108.88", "O bonded to 2 Si, 2.8 Å deep: 538.15"], "structure": {"about": "In Å, with z along the outward normal. The atoms with lines are numbered, and the rest of the species and the slab's nearest atoms follow.", "cell_ang": [[12.048, 0.0, 0.0], [-0.184, 12.041, 0.0], [0.0, 0.0, 24.0]], "atoms": ["Si1 0.00 0.00 0.00", "O2 0.60 -0.22 1.49", "O3 -0.34 -1.46 -0.69", "C4 1.10 1.00 -1.07", "C5 -2.45 0.33 1.10", "C6 2.87 2.50 -2.63", "C 1.52 2.27 -0.65", "C 2.40 3.02 -1.42", "C 2.46 1.24 -3.06", "C 1.60 0.49 -2.27", "H 1.15 2.68 0.28", "H 2.73 3.99 -1.10", "H 3.54 3.08 -3.24", "H 2.82 0.85 -4.00", "H 1.28 -0.49 -2.61", "C 1.98 -0.37 1.83", "H 2.63 -0.09 1.00", "H 2.20 0.27 2.68", "H 2.18 -1.41 2.10", "O -1.44 0.77 0.16", "H -3.17 1.14 1.20", "H -1.99 0.13 2.07", "H -2.95 -0.56 0.72", "C 0.51 -2.59 -0.49", "H 1.50 -2.42 -0.93", "H 0.62 -2.80 0.58", "H 0.05 -3.45 -0.97", "H -2.18 1.83 -0.89", "H -1.93 -1.85 -1.20", "O -2.88 -2.05 -1.29", "O -11.64 6.53 -2.31", "O -2.88 2.37 -1.33", "O -7.54 5.03 -4.71", "O -6.00 3.11 -4.01", "O -6.99 11.85 -3.69", "O -6.78 4.54 -1.85", "O -9.36 7.72 -2.26", "O -12.17 10.99 -4.97", "O -9.81 4.06 -5.62", "Si -5.67 3.55 -2.46", "H -4.68 2.03 -1.26", "Si -10.56 7.31 -3.25", "H -6.81 5.49 -2.08", "O -12.44 13.66 -4.58", "O -7.94 9.85 -2.24", "O -11.17 8.66 -3.92", "Si -8.98 5.43 -5.29", "Si -6.28 4.12 -5.23", "O -9.74 12.83 -7.20", "O -7.60 11.71 -6.39", "O -11.97 4.23 -3.51"]}, "run_times": ["the ground state of a slab in VASP, in PBEsol and then r²SCAN and then HSE06, with its answer to a field (128 atoms): 1,047 s on 16 vCPUs (Intel Xeon).", "a core hole of a slab in VASP, in PBEsol and then r²SCAN and then HSE06, 6 runs (128 atoms): 320 to 871 s each on 16 vCPUs (AMD EPYC, Intel Xeon)."]}